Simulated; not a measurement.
{"film": "amorphous SiO₂", "guest": "W", "charge": "0", "method": "Plane-wave PAW DFT in our DFT code, at Γ, in fixed periodic cells with one added atom of the guest. Many starts were proposed by a learned potential, and r²SCAN found every structure here, with a cutoff of 330 eV, coarse grids and a held total spin. Energies are single points at those structures, with a free spin and the program's search for lower electronic states, in r²SCAN, r²SCAN+rVV10 and PBEsol at 570 eV, and in HSE06 and DD-PBE0 at 510 eV. (The cutoffs are smooth, and the program's warnings quote their upper ends, 10% higher.) Another method may prefer another site, spin or path than r²SCAN's. DD-PBE0 is PBE0 with 1/ε∞ of exact exchange, here 0.47. A full shell with a wide gap was tested for a magnetic state only in r²SCAN. There is no spin–orbit coupling, and no thermal or zero-point term. A cell's highest filled and lowest empty Kohn–Sham levels are given where they lie at the guest, shifted for its images, which can put them outside the gap.", "cells": "The film is modelled by 6 periodic cells, with no surface, which were chosen from 12 for a low energy, a wide gap and few dangling bonds. First the learned potential PET-MAD-S 1.6 quenched them from the melt at a median rate of about 80 K/ps, with springs to keep hot anions from pairing. r²SCAN, in an earlier build of our DFT code, then aged each by keeping whichever of over 100 local disturbances lowered it, and r²SCAN+rVV10 relaxed it to zero stress. This record uses 4 of them.", "check_against_measurements": "This film and charge haven't been checked. In the method's main check, which it missed, singly charged ions' barriers in SiO₂ and As₂Se₃ were about a quarter too low. Six looser comparisons were from 56% too low to 31% too high, and four disputed or doubtful measurements were missed by factors of 2 to 9.", "known_errors": "Cells' barriers scatter by a median 21% of their mean. A missed chain leaves a barrier too high, and a missed site too low. Searched twice as hard from another seed, 11 barriers under 2.8 eV moved by a mean of 7% (37% at worst). Higher ones are usually too high: 11 moved by a mean of 12% (39% at worst), mostly downwards. The RPA, at r²SCAN's structures, differed from 113 full shells' barriers by a mean of 4%, and VASP's r²SCAN from 14 barriers by 1%. In cells four times as large, 9 barriers at charge +1 moved by a mean of 1.4%, and 3 other saddles weren't found again. Real films have rarer and deeper traps, and other defects, than a few small cells do.", "film_alone": {"atoms_in_a_cell": {"O": 72, "Si": 36}, "density_g_per_cm3": 2.24, "r²SCAN_permittivity_at_Γ_as_a_median_of_three_cells": {"static": 3.82, "optical": 2.14}, "gap_at_Γ_eV": {"r²SCAN": 6.39, "r²SCAN+rVV10": 6.27, "PBEsol": 5.66, "HSE06": 7.5, "DD-PBE0": 10.58}}, "definitions": "A cell's barrier is the highest top on the lowest chain of hops found that takes the guest from its lowest site to a site at least 10 Å away, and counts from the lowest site. The search, in r²SCAN, pulled the guest from the low sites in many directions, ran elastic bands between some of them, converged the saddles that mattered, and relaxed to both sides of each. The other methods were run only at the first site and r²SCAN's one or two highest tops, so they can miss their own highest. It's that atom's own barrier, with no field and no other defect. The charge is the whole cell's, and the barrier has no correction for its images. The film's strain energy is that of its atoms as they stand, with the guest taken away, over the untouched film. Its lasting change compares the last site with the first, each emptied and relaxed. Two of the film's atoms count as bonded up to 0.33 Å over their covalent radii's sum, unless both are Si, Ge, B or P and they share two or more N, O or C neighbours. A bond is listed as broken or made only if their distance also changes by over 0.5 Å, and a metal's contacts with metals, Si or Ge aren't listed.", "this_charge's_mean_energy_over_the_stablest_at_mid-gap_eV": {"r²SCAN": 0.06, "HSE06": 0.32}, "mean_barrier_eV": {"r²SCAN": 2.99, "r²SCAN+rVV10": 2.96, "PBEsol": 2.92, "HSE06": 3.01, "DD-PBE0": 3.07}, "methods_spread_percent_of_r²SCAN's": 5, "methods_agree_on_the_cells'_order": false, "rates": {"about": "log₁₀ of the rate a second of such a move, from each method's mean barrier, with an assumed prefactor of 10¹³ a second, no field, and the film and the charge unchanged. An error of 0.2 eV is 1.5 powers of ten at 400 °C.", "100 °C": {"r²SCAN": -27.4, "r²SCAN+rVV10": -27.0, "PBEsol": -26.4, "HSE06": -27.7, "DD-PBE0": -28.5, "r²SCAN's_slowest_and_fastest_cells": [-31.5, -20.4]}, "400 °C": {"r²SCAN": -9.4, "r²SCAN+rVV10": -9.2, "PBEsol": -8.9, "HSE06": -9.5, "DD-PBE0": -10.0, "r²SCAN's_slowest_and_fastest_cells": [-11.7, -5.5]}}, "by_cell": {"cell 1": {"search": "4 paths that a learned potential proposed, 735 pulls (291 of them drawing together atoms of the film that had lost a bond) and 33 bands met 350 sites and 60 converged saddles, in 32,497 force calls, of which the last 6,409 gained little or nothing.", "barrier_eV": {"r²SCAN": 3.3, "r²SCAN+rVV10": 3.3, "PBEsol": 3.31, "HSE06": 3.17, "DD-PBE0": 3.05}, "r²SCAN": {"lowest_site": {"film's_bonds_changed": {"broken": {"Si–O": 3}, "made": {"Si–Si": 1}}, "neighbours_Å": "O 1.68, O 1.89, Si 2.46, Si 2.47, Si 2.63", "guest's_Bader_charge_e": 1.18, "cell's_moment_μB": 0, "highest_filled_level": {"over_the_film's_valence_edge_eV": 1.69, "share_on_the_guest": 0.41}, "lowest_empty_level": {"over_the_film's_valence_edge_eV": 4.84, "share_on_the_guest": 0.51}, "film's_strain_energy_eV": 14.11, "atoms_within_3.6_Å_of_the_guest_xyz": "O 0.29 -0.66 1.52; O -1.50 0.87 -0.75; Si 1.39 2.02 0.26; Si 0.40 -2.02 -1.36; Si 2.61 -0.08 -0.23; O 0.75 2.72 1.56; O -1.10 -2.71 -1.47; O -2.11 -0.56 2.46; O 2.93 1.47 0.32; Si -3.13 0.80 -0.76; O 1.18 2.99 -1.01; O 1.05 -1.62 -2.80; O 1.36 -3.14 -0.65"}, "highest_top": {"distance_from_the_lowest_site_Å": 7.3, "film's_bonds_changed_since_then": {"broken": {"Si–O": 2, "Si–Si": 1}, "made": {"Si–O": 3}}, "neighbours_Å": "O 1.84, O 1.97, Si 2.26, Si 2.40, O 2.43", "guest's_Bader_charge_e": 0.86, "cell's_moment_μB": 0.0, "guest's_Hirshfeld_moment_μB": 0.08, "highest_filled_level": {"over_the_film's_valence_edge_eV": 3.67, "share_on_the_guest": 0.67}, "lowest_empty_level": {"over_the_film's_valence_edge_eV": 5.28, "share_on_the_guest": 0.6}, "film's_strain_energy_eV": 9.59, "atoms_within_3.6_Å_of_the_guest_xyz": "O 0.05 -1.75 -0.57; O -0.09 1.95 -0.24; Si 0.36 1.34 -1.79; Si -2.06 1.12 0.51; O -1.25 0.77 1.94; O -3.37 0.21 0.22; O -0.60 1.41 -3.09; Si -0.15 -3.27 -1.14; O 1.66 2.24 -2.17; O 2.11 -1.16 2.60; O 0.26 -2.87 2.11"}, "hops": [{"top_eV": 2.82, "neighbours_at_the_top_Å": "O 1.82, O 2.13, Si 2.42, O 2.55", "next_site_eV": 1.16, "neighbours_there_Å": "O 1.89, O 1.93, Si 2.44, Si 2.53, O 2.60", "guest_moves_Å": 5.6, "film's_largest_move_Å": 2.0, "lesser_sites_passed": 8}, {"top_eV": 2.4, "top_is": "the highest point of a pull or a band, as no saddle converged", "neighbours_at_the_top_Å": "O 1.86, O 2.34, Si 2.40, O 2.60", "next_site_eV": 1.1, "neighbours_there_Å": "O 1.67, O 2.22, Si 2.38, O 2.39, Si 2.54", "guest_moves_Å": 2.0, "film's_largest_move_Å": 1.9, "lesser_sites_passed": 4}, {"top_eV": 3.3, "neighbours_at_the_top_Å": "O 1.84, O 1.97, Si 2.26, Si 2.40, O 2.43", "next_site_eV": 0.71, "neighbours_there_Å": "O 1.85, O 1.86, Si 2.56, Si 2.58", "guest_moves_Å": 3.5, "film's_largest_move_Å": 2.3, "lesser_sites_passed": 4}, {"top_eV": 1.79, "top_is": "the highest point of a pull or a band, as no saddle converged", "neighbours_at_the_top_Å": "O 1.84, O 2.22, Si 2.48", "next_site_eV": 0.37, "neighbours_there_Å": "O 1.67, O 2.27, Si 2.46, Si 2.48, O 2.56", "guest_moves_Å": 1.9, "film's_largest_move_Å": 1.8, "lesser_sites_passed": 2}, {"top_eV": 2.71, "neighbours_at_the_top_Å": "O 1.79, O 1.90, Si 2.31", "next_site_eV": 0.74, "neighbours_there_Å": "O 1.67, O 2.22, Si 2.41, Si 2.43", "guest_moves_Å": 3.5, "film's_largest_move_Å": 2.7, "lesser_sites_passed": 4}, {"top_eV": 2.63, "neighbours_at_the_top_Å": "O 1.82, O 2.19, O 2.27, Si 2.30", "next_site_eV": 2.46, "neighbours_there_Å": "O 1.80, O 2.16, O 2.28, Si 2.31", "guest_moves_Å": 1.8, "film's_largest_move_Å": 2.0, "lesser_sites_passed": 1}], "film's_bonds_changed_at_the_end": {"broken": {"Si–O": 1}, "made": {"Si–O": 3}}, "lasting_change_in_the_film_eV": 0.0}}, "cell 2": {"search": "9 paths that a learned potential proposed, 659 pulls (271 of them drawing together atoms of the film that had lost a bond) and 24 bands met 379 sites and 71 converged saddles, in 32,313 force calls, of which the last 2,635 gained little or nothing.", "barrier_eV": {"r²SCAN": 3.02, "r²SCAN+rVV10": 2.99, "PBEsol": 3.06, "HSE06": 3.11, "DD-PBE0": 3.2}, "r²SCAN": {"lowest_site": {"film's_bonds_changed": {"broken": {"Si–O": 4}, "made": {"Si–O": 1}}, "neighbours_Å": "O 1.70, O 1.90, Si 2.43, Si 2.48", "guest's_Bader_charge_e": 1.47, "cell's_moment_μB": 0, "highest_filled_level": {"over_the_film's_valence_edge_eV": 3.18, "share_on_the_guest": 0.6}, "lowest_empty_level": {"over_the_film's_valence_edge_eV": 5.37, "share_on_the_guest": 0.45}, "film's_strain_energy_eV": 13.71, "atoms_within_3.6_Å_of_the_guest_xyz": "O -1.07 1.31 -0.17; O 1.88 -0.26 0.15; Si -0.75 -0.77 2.17; Si -1.68 -1.26 -1.32; O 1.12 1.14 -2.44; O 1.25 2.70 -0.34; O -3.11 -0.81 -0.60; Si 3.27 0.13 0.85; O -1.39 0.35 3.20; Si 1.18 2.68 -1.95; O -1.87 -0.84 -2.90"}, "highest_top": {"distance_from_the_lowest_site_Å": 5.1, "film's_bonds_changed_since_then": {"broken": {"Si–O": 4}, "made": {"Si–O": 4}}, "neighbours_Å": "O 1.70, O 1.98, O 2.33, Si 2.50, Si 2.52", "guest's_Bader_charge_e": 1.68, "cell's_moment_μB": 0.0, "guest's_Hirshfeld_moment_μB": 0.07, "highest_filled_level": {"over_the_film's_valence_edge_eV": 3.77, "share_on_the_guest": 0.51}, "lowest_empty_level": {"over_the_film's_valence_edge_eV": 5.14, "share_on_the_guest": 0.44}, "film's_strain_energy_eV": 13.57, "atoms_within_3.6_Å_of_the_guest_xyz": "O 0.72 -1.35 -0.74; O -1.18 0.59 -1.48; O 2.00 1.18 0.21; Si 0.26 -0.91 2.32; Si -2.27 0.07 1.08; O 1.36 -2.04 1.86; O 1.71 1.11 -2.37; Si 2.04 2.13 -1.18; Si -1.84 0.05 -2.81; O 0.94 3.27 -1.04"}, "hops": [{"top_eV": 2.54, "neighbours_at_the_top_Å": "O 1.76, O 1.79, Si 2.43, Si 2.58", "next_site_eV": 0.43, "neighbours_there_Å": "O 1.68, O 1.91, Si 2.38, Si 2.52", "guest_moves_Å": 1.0, "film's_largest_move_Å": 3.1}, {"top_eV": 2.59, "neighbours_at_the_top_Å": "O 1.89, O 2.06, O 2.21, Si 2.52", "next_site_eV": 0.38, "neighbours_there_Å": "O 1.68, O 1.87, Si 2.58, Si 2.58, Si 2.59", "guest_moves_Å": 2.0, "film's_largest_move_Å": 3.0, "lesser_sites_passed": 5}, {"top_eV": 3.02, "neighbours_at_the_top_Å": "O 1.70, O 1.98, O 2.33, Si 2.50, Si 2.52", "next_site_eV": 0.8, "neighbours_there_Å": "O 1.83, O 1.88, Si 2.48, Si 2.48", "guest_moves_Å": 4.4, "film's_largest_move_Å": 2.6, "lesser_sites_passed": 7}, {"top_eV": 2.87, "neighbours_at_the_top_Å": "O 1.87, O 2.13, Si 2.47, Si 2.51, O 2.59, O 2.61", "next_site_eV": 0.67, "neighbours_there_Å": "O 1.82, O 1.85, Si 2.42, Si 2.48", "guest_moves_Å": 3.2, "film's_largest_move_Å": 1.4, "lesser_sites_passed": 5}, {"top_eV": 2.1, "neighbours_at_the_top_Å": "O 1.85, O 1.89, Si 2.29, O 2.60, Si 3.11", "next_site_eV": 0.56, "neighbours_there_Å": "O 1.91, O 1.91, O 1.92, Si 2.30, Si 2.57", "guest_moves_Å": 2.2, "film's_largest_move_Å": 1.7}, {"top_eV": 3.02, "top_is": "the highest point of a pull or a band, as no saddle converged", "neighbours_at_the_top_Å": "O 1.82, O 2.11, Si 2.41, Si 2.77", "next_site_eV": 1.62, "neighbours_there_Å": "O 1.83, O 1.96, Si 2.39, O 2.42, Si 2.42", "guest_moves_Å": 2.6, "film's_largest_move_Å": 1.6, "lesser_sites_passed": 1}], "film's_bonds_changed_at_the_end": {"broken": {"Si–O": 3}, "made": {"Si–O": 4}}, "lasting_change_in_the_film_eV": 0.0}}, "cell 3": {"search": "12 paths that a learned potential proposed, 309 pulls (24 of them drawing together atoms of the film that had lost a bond) and 17 bands met 152 sites and 51 converged saddles, in 13,343 force calls, of which the last 3,835 gained little or nothing.", "barrier_eV": {"r²SCAN": 2.48, "r²SCAN+rVV10": 2.44, "PBEsol": 2.51, "HSE06": 2.47, "DD-PBE0": 2.63}, "r²SCAN": {"lowest_site": {"film's_bonds_changed": {"broken": {"Si–O": 1}}, "neighbours_Å": "O 1.96, O 2.27, O 2.44, Si 2.48", "guest's_Bader_charge_e": 1.03, "cell's_moment_μB": 4.0, "guest's_Hirshfeld_moment_μB": 3.32, "highest_filled_level": {"over_the_film's_valence_edge_eV": 3.79, "share_on_the_guest": 0.73}, "lowest_empty_level": {"over_the_film's_valence_edge_eV": 5.89, "share_on_the_guest": 0.66}, "film's_strain_energy_eV": 6.1, "atoms_within_3.6_Å_of_the_guest_xyz": "O -0.28 -0.58 1.85; O -0.53 0.01 -2.20; O -1.41 -1.84 -0.77; Si 1.24 2.09 0.48; Si -1.77 -1.09 -2.21; Si 0.93 -1.16 2.71; O -0.10 3.04 0.77; O 0.77 -2.82 -1.72; Si -0.52 -3.25 -0.84; O 1.77 -2.27 1.91; O 1.99 2.77 -0.85; Si 0.19 0.86 -3.42"}, "highest_top": {"distance_from_the_lowest_site_Å": 10.1, "film's_bonds_changed_since_then": {"made": {"Si–O": 1}}, "neighbours_Å": "O 2.15, O 2.61, O 2.75", "guest's_Bader_charge_e": 0.29, "cell's_moment_μB": 4.0, "guest's_Hirshfeld_moment_μB": 3.76, "highest_filled_level": {"over_the_film's_valence_edge_eV": 5.26, "share_on_the_guest": 0.53}, "film's_strain_energy_eV": 0.33, "atoms_within_3.6_Å_of_the_guest_xyz": "O 1.05 1.14 -1.49; O -1.04 -2.16 1.03; O -1.81 -0.06 2.07; O 3.01 -0.31 -0.58; Si -2.41 -1.44 1.47; Si 0.06 1.91 -2.58; Si 2.70 0.89 -1.59; O -1.29 1.12 -2.97; Si 0.09 -3.33 1.03; O -3.41 -1.09 0.25"}, "hops": [{"top_eV": 2.25, "neighbours_at_the_top_Å": "O 2.01, O 2.33, O 2.38", "next_site_eV": 0.04, "neighbours_there_Å": "O 1.96, O 2.28, O 2.44, Si 2.46", "guest_moves_Å": 0.4, "film's_largest_move_Å": 2.8}, {"top_eV": 0.7, "neighbours_at_the_top_Å": "O 1.96, Si 2.44, O 2.57", "next_site_eV": 0.44, "neighbours_there_Å": "O 2.00, Si 2.45, O 2.56, O 2.72", "guest_moves_Å": 2.3, "film's_largest_move_Å": 1.4}, {"top_eV": 2.19, "top_is": "the highest point of a pull or a band, as no saddle converged", "neighbours_at_the_top_Å": "O 2.27", "next_site_eV": 0.41, "neighbours_there_Å": "O 1.95, O 2.34, Si 2.46", "guest_moves_Å": 5.1, "film's_largest_move_Å": 1.6, "lesser_sites_passed": 4}, {"top_eV": 0.63, "neighbours_at_the_top_Å": "O 1.93, Si 2.45, O 2.69, O 2.77, O 2.87", "next_site_eV": 0.32, "neighbours_there_Å": "O 1.96, O 2.38, O 2.43, Si 2.47", "guest_moves_Å": 1.0, "film's_largest_move_Å": 0.6}, {"top_eV": 2.29, "neighbours_at_the_top_Å": "O 2.20, Si 2.42, O 2.42, O 2.49", "next_site_eV": 1.98, "neighbours_there_Å": "O 2.16, O 2.28", "guest_moves_Å": 2.3, "film's_largest_move_Å": 1.0, "lesser_sites_passed": 1}, {"top_eV": 2.48, "neighbours_at_the_top_Å": "O 2.15, O 2.61, O 2.75", "next_site_eV": 1.73, "neighbours_there_Å": "O 2.19, O 2.22", "guest_moves_Å": 1.4, "film's_largest_move_Å": 0.6, "lesser_sites_passed": 1}], "film's_bonds_changed_at_the_end": {"made": {"Si–O": 1}}, "lasting_change_in_the_film_eV": 0.0}}, "cell 4": {"search": "7 paths that a learned potential proposed, 521 pulls (143 of them drawing together atoms of the film that had lost a bond) and 24 bands met 300 sites and 56 converged saddles, in 23,336 force calls, of which the last 8,274 gained little or nothing.", "barrier_eV": {"r²SCAN": 3.18, "r²SCAN+rVV10": 3.11, "PBEsol": 2.81, "HSE06": 3.28, "DD-PBE0": 3.41}, "r²SCAN": {"lowest_site": {"film's_bonds_changed": {"broken": {"Si–O": 2}, "made": {"Si–Si": 1}}, "neighbours_Å": "O 1.90, O 1.93, Si 2.53, Si 2.57", "guest's_Bader_charge_e": 1.32, "cell's_moment_μB": 2.0, "guest's_Hirshfeld_moment_μB": 1.71, "highest_filled_level": {"over_the_film's_valence_edge_eV": 2.58, "share_on_the_guest": 0.48}, "lowest_empty_level": {"over_the_film's_valence_edge_eV": 4.04, "share_on_the_guest": 0.66}, "film's_strain_energy_eV": 10.68, "atoms_within_3.6_Å_of_the_guest_xyz": "O 1.68 -0.77 0.40; O -1.72 -0.39 -0.78; Si -1.37 2.02 0.70; Si 1.14 2.25 0.46; O -0.45 -1.70 -2.47; Si -1.95 -1.10 -2.23; O -0.21 3.20 0.71; O -2.54 -0.72 2.17; Si 3.18 -1.00 1.00; O -2.50 2.45 -0.38; O 1.90 2.29 1.94; O -2.18 1.89 2.12"}, "highest_top": {"distance_from_the_lowest_site_Å": 3.6, "film's_bonds_changed_since_then": {"broken": {"Si–O": 1, "Si–Si": 1}, "made": {"Si–O": 2, "Si–Si": 1}}, "neighbours_Å": "O 1.92, O 2.08, O 2.26, Si 2.34, Si 2.47", "guest's_Bader_charge_e": 0.99, "cell's_moment_μB": 2.0, "guest's_Hirshfeld_moment_μB": 1.8, "highest_filled_level": {"over_the_film's_valence_edge_eV": 3.08, "share_on_the_guest": 0.67}, "lowest_empty_level": {"over_the_film's_valence_edge_eV": 4.88, "share_on_the_guest": 0.71}, "film's_strain_energy_eV": 10.21, "atoms_within_3.6_Å_of_the_guest_xyz": "O 1.77 -0.33 0.66; O -0.92 -1.28 -1.36; O -2.18 0.58 -0.21; Si -1.14 0.41 -2.00; Si 1.39 0.41 -2.00; O 0.12 0.56 -3.08; Si 3.09 0.21 1.35; Si -1.82 -2.65 -1.46; O 2.41 -0.78 -2.48; O 0.61 2.42 2.59"}, "hops": [{"top_eV": 2.53, "neighbours_at_the_top_Å": "O 1.86, O 2.03, Si 2.63", "next_site_eV": 1.1, "neighbours_there_Å": "O 1.93, O 2.38, Si 2.39, O 2.67", "guest_moves_Å": 2.5, "film's_largest_move_Å": 1.7, "lesser_sites_passed": 1}, {"top_eV": 3.18, "neighbours_at_the_top_Å": "O 1.92, O 2.08, O 2.26, Si 2.34, Si 2.47", "next_site_eV": 0.73, "neighbours_there_Å": "O 1.70, O 1.89, Si 2.52", "guest_moves_Å": 3.6, "film's_largest_move_Å": 3.6, "lesser_sites_passed": 7}, {"top_eV": 2.12, "neighbours_at_the_top_Å": "O 1.68, O 2.20, Si 2.51, O 2.52", "next_site_eV": 0.62, "neighbours_there_Å": "O 1.70, O 1.90, Si 2.52", "guest_moves_Å": 2.0, "film's_largest_move_Å": 1.2}, {"top_eV": 2.93, "neighbours_at_the_top_Å": "O 1.67, O 2.42, Si 2.96", "next_site_eV": 1.84, "neighbours_there_Å": "O 1.70, O 1.92, Si 2.48", "guest_moves_Å": 1.8, "film's_largest_move_Å": 1.2, "lesser_sites_passed": 1}, {"top_eV": 2.58, "neighbours_at_the_top_Å": "O 1.70, O 2.36, O 2.50", "next_site_eV": 1.03, "neighbours_there_Å": "O 1.70, O 1.90, Si 2.50", "guest_moves_Å": 3.2, "film's_largest_move_Å": 3.5, "lesser_sites_passed": 3}, {"top_eV": 2.09, "neighbours_at_the_top_Å": "O 1.90, O 1.95, O 2.27, Si 3.09", "next_site_eV": 1.29, "neighbours_there_Å": "O 1.85, O 1.90, O 1.98, O 2.36, Si 2.58", "guest_moves_Å": 3.8, "film's_largest_move_Å": 3.5, "lesser_sites_passed": 4}], "film's_bonds_changed_at_the_end": {"broken": {"Si–O": 4, "Si–Si": 1}, "made": {"Si–O": 3, "Si–Si": 1}}, "lasting_change_in_the_film_eV": 6.23}}}, "doubts": ["Some of these results are doubtful; see the notes after them."], "notes_on_the_results": {"doubts": ["In cell 2 the single points put the barrier far from the search's own, so an electronic state probably differs.", "In cell 4 the guest leaves the film damaged, so a lower way probably exists, which may be a collective one."]}, "run_times": ["further relaxations at one charge, in r²SCAN at the searches' cutoff, in our DFT code (109 atoms): 112 s on one H200.", "a stretch of the search for hops, in r²SCAN at the searches' cutoff, in our DFT code, 10 runs (109 atoms): 316 to 4,232 s each on one H100.", "searches for saddles and their ends with a learned potential, and not DFT, 8 runs (109 atoms): 278 to 545 s each on one shared H100.", "saddles from proposed paths, in r²SCAN at the searches' cutoff, in our DFT code, 4 runs (109 atoms): 163 to 730 s each on one H100.", "bands that could complete a lower chain, in r²SCAN at the searches' cutoff, in our DFT code, 3 runs (109 atoms): 70 to 115 s each on one H100.", "single points in r²SCAN, with the search for lower states, in our DFT code, 13 runs (108 to 109 atoms): 60 to 2,145 s each on 8 vCPUs (AMD EPYC 9755, Intel Xeon 6975P-C).", "single points in r²SCAN, then r²SCAN+rVV10, then PBEsol, with the search for lower states, in our DFT code, 10 runs (109 atoms): 191 to 971 s each on 8 vCPUs (AMD EPYC 9755).", "single points in HSE06, then DD-PBE0, with the search for lower states, in our DFT code, 10 runs (109 atoms): 33 to 71 s each on one H100.", "relaxations of the film with the guest taken out, in r²SCAN at the searches' cutoff, in our DFT code, 4 runs (108 atoms): 121 to 367 s each on 4 vCPUs (AMD EPYC 9755).", "further relaxations at one charge, in r²SCAN at the searches' cutoff, in our DFT code, 3 runs (109 atoms): 121 to 280 s each on one H100."]}